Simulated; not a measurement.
{"formula": "Ca2Mg3", "space_group": "P4/mmm", "property": "orbital make-up of the electronic states", "method": {"name": "r²SCAN, with Löwdin's projections of the states", "program": "our DFT code", "known_error": "In our tests on 61 crystals, our DFT code and VASP agreed within 0.05 eV on a centre and 1 point on a share nine times in ten, but another choice of orbitals often changes a share by 10 to 60% of itself, and typically moves a centre by 0.1 eV, or by 0.3 for an early metal's d and 0.7 for a metal's p."}, "notes": ["Our DFT code projects the states on free atoms' orbitals, made orthogonal by Löwdin's method, and our own script averages over energy, so counts and shares are approximate.", "Densities of states are of both spins, and are converged to about 5%, except beside narrow peaks and in dips. Those at the Fermi level are averaged over about 0.1 eV, so beside a steep edge they take in its tail.", "The empty d shell of Ca is projected on for the shares, and not for the counts.", "The d shell of Ca is wide enough to take in part of the neighbours' states, so its weight at the Fermi level can be too high."], "caution": "Some of these results are doubtful; see the notes after them.", "structure": {"cell": {"a": 3.846, "c": 19.932}, "sites": [["Ca", "2g", 0, 0, 0.1886], ["Ca", "2g", 0, 0, 0.3955], ["Mg", "1a", 0, 0, 0], ["Mg", "1d", 0.5, 0.5, 0.5], ["Mg", "2h", 0.5, 0.5, 0.0819], ["Mg", "2h", 0.5, 0.5, 0.2918]], "relaxed_in": "r²SCAN", "starting_structure": "a calculated one from the Alexandria database"}, "values": {"states_at_the_fermi_level_per_eV_per_atom": 0.68, "mean_states_per_eV_per_atom_in_ranges_from_the_fermi_level": {"−1.5 to 0 eV": 0.56, "−0.3 to 0 eV": 0.71, "0 to 0.3 eV": 0.66, "0 to 1.5 eV": 0.62}, "shares_at_the_fermi_level_percent": {"Ca 3d": 48, "the rest": 52}, "states_at_the_fermi_level_per_eV_per_atom_of_its_element": {"Ca 3d": 0.81}}, "ground_state": {"method": "r²SCAN", "program": "our DFT code", "energy_above_hull_meV_per_atom": 65, "magnetic_order": "none"}, "notes_on_the_results": {"notes": ["This analysis names no shell of its elements.", "Within 1.5 eV of the Fermi level the density of states, per eV and atom and averaged over about 0.1 eV, is highest (0.75) at −0.35 eV. Within 1.5 eV of the Fermi level it is lowest (0.39) at −1.30 eV.", "The rest of the states lies in shells that aren't named, such as most elements' outer s, or in no orbital, as between the atoms. At the Fermi level it is so large that the named shells are a poor description. Most metals' empty p shells aren't projected on, so their neighbours' counts and shares take in part of that weight."]}, "run_times": {"this_property": ["Our DFT code, r²SCAN single point with density of states (10 atoms, 243 k-points, 1,156-point k-mesh for the density of states): 19 s on 16 vCPUs (AMD EPYC)."]}}